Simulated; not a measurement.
{"formula": "V2O5", "space_group": "Pnma", "property": "one free layer's structure and bands, and the energy to peel it off the crystal", "method": {"name": "r²SCAN+rVV10, with HSE06 for the gap that is marked so", "program": "dft", "known_error": "In our tests its exfoliation energies lay within the wide scatter of measurements for three crystals and 35% under the one measurement for a fourth, the gaps of 11 monolayers were on average a fifth narrower than tunnelling spectra give on a substrate (which itself narrows them), and the ionisation energies of three dichalcogenides were within 0.15 eV of the usual values on a substrate, so that with the narrow gaps their affinities came out 0.4 to 0.6 eV too large, while wide-gap BN's ionisation energy was 1.5 eV too small. Those tests were all without HSE06."}, "notes": ["X lies along the layer's a, and Y along its b.", "The layer's values leave out spin–orbit coupling.", "The layer was relaxed with about 14 Å of vacuum between its images, keeping its symmetry, and wasn't tested for distortions or unstable vibrations. Its cell is converged to about 0.3% by its stress, with any steps made between relaxations in fixed cells.", "The space group and the ground state are the bulk crystal's, as are the sizes of the errors in the later notes, though their warnings about the method hold for the layer too.", "The remaining notes are on the crystal's structure and ground state.", "In our tests on thirteen oxides of pentavalent V, the gap in r²SCAN was from 13% narrower than the measured one to 30% wider, and more often wider."], "caution": "Some of these results are doubtful; see the notes after them.", "structure": {"free_layer": {"layer_group_in_its_standard_setting": "p2_1/m11", "cell": {"a": 3.561, "b": 9.68, "gamma": 90.0}, "columns": ["element", "x", "y", "height_Å"], "atoms": [["V", 0.25, 0.5689, -1.049], ["V", 0.25, 0.8701, -0.107], ["V", 0.75, 0.1299, 0.107], ["V", 0.75, 0.4311, 1.049], ["O", 0.25, 0.4908, -2.41], ["O", 0.25, 0.7509, -1.443], ["O", 0.75, 0.2218, -1.187], ["O", 0.75, 0.5667, -0.436], ["O", 0.75, 0.9279, -0.335], ["O", 0.25, 0.0721, 0.335], ["O", 0.25, 0.4333, 0.436], ["O", 0.25, 0.7782, 1.187], ["O", 0.75, 0.2491, 1.443], ["O", 0.75, 0.5092, 2.41]], "relaxed_in": "r²SCAN+rVV10"}, "bulk_crystal": {"cell": {"a": 9.897, "b": 3.555, "c": 9.849}, "sites": [["V", "4c", 0.0703, 0.25, 0.1064], ["V", "4c", 0.374, 0.25, 0.0168], ["O", "4c", 0.0711, 0.25, 0.5372], ["O", "4c", 0.2441, 0.25, 0.1437], ["O", "4c", 0.2882, 0.25, 0.8826], ["O", "4c", 0.4359, 0.25, 0.544], ["O", "4c", 0.4955, 0.25, 0.2523]], "relaxed_in": "r²SCAN+rVV10", "starting_structure": "a calculated one from the Materials Project"}}, "values": {"exfoliation_energy_meV_per_Å2": 25.0, "exfoliation_energy_meV_per_atom": 63, "layer_band_gap_eV": 2.49, "layer_gap_is_direct": false, "layer_least_direct_gap_eV": 2.74, "layer_valence_top_at": "a point 0.6 of the way from Γ to X", "layer_conduction_bottom_at": "Γ", "layer_band_gap_hse06_eV": 3.74, "layer_ionisation_energy_eV": 9.11, "layer_electron_affinity_eV": 6.61, "layer_magnetic_order": "none", "layer_thickness_between_outermost_nuclei_Å": 4.82, "layer_strain_when_freed_percent": {"least": -2.2, "greatest": 0.2}, "layer_spacing_in_the_crystal_Å": 4.92, "shortest_contact_between_layers_Å": 2.61}, "ground_state": {"method": "r²SCAN+rVV10", "program": "dft", "energy_above_hull_meV_per_atom": 26, "magnetic_order": "none"}, "notes_on_the_results": {"notes": ["Where the edges lie is less sure than the gap, since other valleys may come close.", "In HSE06, by the DFT code, at the same positions and without spin–orbit coupling, the layer's gap is 3.74 eV, indirect by 0.32 eV. The crystal's gap in HSE06 is 3.56 eV.", "The shortest contact between the crystal's layers is V–O, which may be partly a chemical bond, unlike those in the van der Waals crystals of our tests.", "The longer bonds between the layers would make the crystal count as three-dimensional if all were about 0.1 Å shorter, so calling it layered says little about how firmly the layers hold.", "The remaining notes are on the crystal's structure and ground state.", "The crystal lies 26 meV per atom above another structure of this formula, one from our own calculations in space group P4/n."]}, "run_times": {"this_property": ["r²SCAN+rVV10 single point, 8 runs (28 atoms, 63 k-points): 5 to 13 s each on 16 vCPUs (AMD EPYC), summing to 78 s.", "r²SCAN+rVV10 single point, 2 runs (14 atoms, 21 k-points, cell with vacuum): 9 to 11 s each on 4 vCPUs (AMD EPYC).", "r²SCAN+rVV10 relaxation in a fixed cell, 6 runs (14 atoms, 21 k-points, cell with vacuum): from 7 s (3 steps) to 15 s (5 steps) on 16 vCPUs, summing to 56 s.", "r²SCAN+rVV10 single point with band energies, 3 runs (14 atoms, 21 k-points, cell with vacuum): from 7 s (bands at 49 k-points) to 9 s (bands at 30 k-points) on 16 vCPUs (AMD EPYC), summing to 25 s.", "HSE06 single point with band energies (14 atoms, 24 k-points, bands at 4 k-points, cell with vacuum): 28 s on 32 vCPUs (AMD EPYC).", "HSE06 single point with band energies (28 atoms, 32 k-points, bands at 2 k-points): 46 s on 16 vCPUs (AMD EPYC).", "Together these used 71 vCPU-minutes."]}}